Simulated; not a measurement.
{"formula": "MgMnSc2O6", "space_group": "R-3", "property": "magnetocrystalline anisotropy and orbital moments", "method": {"name": "r²SCAN with spin–orbit coupling, in the projected form, by second variation", "program": "dft", "known_error": "On insulators with first-row d³ or high-spin d⁵ ions in our tests, it missed the measured anisotropy by up to 0.35 meV per magnetic atom. On eight of those in the DFT code, second variation missed by up to 0.13 meV, which was half of that crystal's measured value, and gave the wrong sign for one with a tiny anisotropy. r²SCAN has no unique form for spins that can tilt. On 60 random magnets with small cells, in the DFT code but with older PAW data and coarser k-meshes, the spin–orbit part in its multicollinear form, which we trust less, differed from the projected form's by a median of 21%, and had the other sign for 6. In the projected form, second variation came within 10% of self-consistent runs for 56 of the 58 of those that had both."}, "notes": ["The anisotropy is for 0 K, and includes the dipolar energy. We haven't tested the orbital moments against measurements.", "The remaining notes are on the crystal's structure and ground state.", "In our tests on oxides, the gap in r²SCAN with a U missed measured ones by 0.5 eV on average, and was about as often too wide as too narrow.", "r²SCAN+U can choose the wrong magnetic order, or give one to a crystal that really has none."], "caution": "Some of these results are doubtful; see the notes after them.", "values": {"anisotropy_constant_MJ_per_m3": -0.054, "anisotropy_energy_meV_per_magnetic_atom": -0.036, "easy_plane_at_right_angles_to": "c", "direction_is_clear_of_the_known_error": false, "spin_magnetisation_T": 0.33, "orbital_moments_μB": {"spins along c": {"Mn": -0.014}, "spins along a": {"Mn": -0.014}}}, "structure": {"cell": {"a": 5.269, "c": 13.18}, "sites": [["Mg", "3a", 0, 0, 0], ["Mn", "3b", 0, 0, 0.5], ["Sc", "6c", 0, 0, 0.2855], ["O", "18f", 0.0295, 0.2997, 0.5878]], "relaxed_in": "r²SCAN+U (U = 1.7 eV on Mn)", "starting_structure": "a calculated one from the Alexandria database"}, "ground_state": {"method": "r²SCAN+U", "program": "dft", "energy_above_hull_meV_per_atom": 92, "magnetic_order": "ferromagnetic"}, "notes_on_the_results": {"notes": ["Spin–orbit coupling is added to the collinear state by second variation. In r²SCAN the spin moments within atomic spheres are Mn 2.51 μB. This calculation leaves out the U, so its moments and gap differ from the ground state's. Without spin–orbit coupling, and on a rough k-mesh, the gap is about 2.9 eV.", "The spins come out lying in the plane at right angles to c. Along c they cost 0.0355 meV per magnetic atom more, so K = −0.054 MJ/m³. K is less than semilocal functionals usually miss by in an insulator, so which direction is easier isn't settled.", "In meV per magnetic atom, the energy along a less that along c is made of −0.0364 from spin–orbit coupling in second variation and +0.0009 from the dipolar fields between the atoms (without a sample's shape). Half the change in each element's spin–orbit energy is Mg +0.0000, Mn −0.0390, Sc +0.0014, O +0.0010. That splits what two elements cause together equally between them, and would add up to the first part if second order were exact.", "Orbital moments are means over a site's atoms, projected on orthogonalised (Löwdin) atomic orbitals, in second variation, and positive where parallel to the atom's spin.", "The anisotropy field 2|K|/M would be 0.41 T, but no field, magnetic hardness or energy product is given as a value, since K's sign isn't settled.", "The dipolar part is summed over the spin density of the run without spin–orbit coupling. It leaves out each atom's field on itself, taking an atom to be all the points that lie nearest to it. With touching spheres as the atoms, it would be −0.0025 meV per magnetic atom, in place of +0.0009.", "In its projected form, r²SCAN sees the spin density only along the direction that is being tested, so a tilt of the spins away from that direction has no exchange field.", "The finest k-mesh has 784 points, with a smearing of 0.05 eV. The directions are compared by their free energies at that smearing. The PAW data and the cutoff, of 594 eV, are the defaults of the DFT code."]}, "run_times": {"this_property": ["r²SCAN single point (10 atoms, 98 k-points, spin-polarised): 10 s on 4 vCPUs (Intel Xeon).", "NumPy and SciPy, dipolar sum over the spin density: 6 s on 4 vCPUs (Intel Xeon).", "r²SCAN single point with force-theorem magnetic anisotropy, continued from the converged state, 2 runs (10 atoms, 98 k-points, spin-polarised): 26 s and 82 s (784-point k-mesh for the non-self-consistent bands) on 4 vCPUs (Intel Xeon).", "Together these used 8.3 vCPU-minutes."]}}